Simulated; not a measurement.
{"series": "Wet etching by H₂O₂, as an oxidant, with 3 further water molecules: M(OH)–H with two M′H₃ groups", "what_changes": "the elements M and M′", "about": "These values are gathered from the members' own records, and the series may have further members that aren't given here. A pair of members is compared in the methods that have both. The methods disagree on it if two put it in opposite orders, each by more than any stated margin, and it's otherwise too close to tell if one is within that margin. Signs are counted likewise. A percentage is null where the mean size is within the margin. Agreement between methods doesn't show that they're right.", "quantities": [{"quantity": "the free-energy barrier at 25 °C, in kJ/mol, as the largest rise from the separate reactants, their complex or an intermediate", "methods_and_checks": ["Each cluster is a free molecule, whose name gives the bond that breaks after a dash, or as atoms 1 and 2 of its SMILES, and one step's rate isn't a film's etch rate. The functionals' values are def2-TZVPD single points by PySCF 2.15.1, in SMD water unless another continuum is named, on B3LYP-D4's structures, which a learned potential proposed, and with B3LYP-D4's vibrations. Any CCSD(T) is Psi4 1.11's DLPNO, with MP2's correction to the basis limit and ωB97M-V's solvation. The separate reactants are the cluster alone, and the etchant with its waters, each at 1 mol/L but for water, which is pure. Every method's barrier is along the path whose top is the lowest found by ωB97M-V, though it may start from a minimum beside that path, and every method's highest free energy is on that same path, which needn't be the lowest by the other methods. These calculations missed their check against measurements. ωB97M-V's barriers are 13 kJ/mol (17%) off on average for molecules in water, and order 49 of 53 clearly different pairs rightly, but its differences are about as far off as the measured ones are large. Against films' etch rates it's 27 kJ/mol (30%) off for Si, Ge and their compounds, and 44 (54%) too low for metals' oxides. It orders only 24 of 35 clear pairs of films rightly, and wrongly makes nitride faster than silica in dilute HF, and Ge slower than Si in H₂O₂.", "In our oxidations by peroxides, ωB97M-V is on average 14 kJ/mol (about 12% of the barrier) above CCSD(T) at 100 highest saddles whose O–O is over 1.7 Å, by up to 49, but on average level with it at 292 shorter ones. So a barrier with a long O–O is probably too high, and its choice between two mechanisms with unlike O–O lengths is unreliable.", "The products' complex is the lowest oxidised form that was found, which may lie further steps beyond the last saddle."], "members": [{"member": "Si(SiH₃)₂(OH)–H", "note": "Oxidation in several steps.", "ωB97M-V": 126.8, "PBE0-D3(BJ)": 107.7, "r²SCAN-D4": 71.3, "LC-ωPBE-D3(BJ)": 145.8, "CCSD(T)": 124.8, "ωB97M-V in C-PCM": 129.5}, {"member": "Si(GeH₃)₂(OH)–H", "note": "Oxidation in several steps.", "ωB97M-V": 118.0, "PBE0-D3(BJ)": 103.3, "r²SCAN-D4": 71.2, "LC-ωPBE-D3(BJ)": 138.2, "ωB97M-V in C-PCM": 116.3}, {"member": "Ge(SiH₃)₂(OH)–H", "note": "Oxidation in several steps.", "ωB97M-V": 151.7, "LC-ωPBE-D3(BJ)": 173.7, "ωB97M-V in C-PCM": 155.0}, {"member": "Ge(GeH₃)₂(OH)–H", "note": "Oxidation in one step. Its record lists a doubt.", "ωB97M-V": 153.7, "PBE0-D3(BJ)": 119.5, "r²SCAN-D4": 78.8, "LC-ωPBE-D3(BJ)": 176.8, "ωB97M-V in C-PCM": 158.0}]}, {"quantity": "the path's highest free energy above the separate reactants at 25 °C, in kJ/mol", "methods_and_checks": ["Each cluster is a free molecule, whose name gives the bond that breaks after a dash, or as atoms 1 and 2 of its SMILES, and one step's rate isn't a film's etch rate. The functionals' values are def2-TZVPD single points by PySCF 2.15.1, in SMD water unless another continuum is named, on B3LYP-D4's structures, which a learned potential proposed, and with B3LYP-D4's vibrations. Any CCSD(T) is Psi4 1.11's DLPNO, with MP2's correction to the basis limit and ωB97M-V's solvation. The separate reactants are the cluster alone, and the etchant with its waters, each at 1 mol/L but for water, which is pure. Every method's barrier is along the path whose top is the lowest found by ωB97M-V, though it may start from a minimum beside that path, and every method's highest free energy is on that same path, which needn't be the lowest by the other methods. These calculations missed their check against measurements. ωB97M-V's barriers are 13 kJ/mol (17%) off on average for molecules in water, and order 49 of 53 clearly different pairs rightly, but its differences are about as far off as the measured ones are large. Against films' etch rates it's 27 kJ/mol (30%) off for Si, Ge and their compounds, and 44 (54%) too low for metals' oxides. It orders only 24 of 35 clear pairs of films rightly, and wrongly makes nitride faster than silica in dilute HF, and Ge slower than Si in H₂O₂.", "In our oxidations by peroxides, ωB97M-V is on average 14 kJ/mol (about 12% of the barrier) above CCSD(T) at 100 highest saddles whose O–O is over 1.7 Å, by up to 49, but on average level with it at 292 shorter ones. So a barrier with a long O–O is probably too high, and its choice between two mechanisms with unlike O–O lengths is unreliable.", "The products' complex is the lowest oxidised form that was found, which may lie further steps beyond the last saddle."], "members": [{"member": "Si(SiH₃)₂(OH)–H", "ωB97M-V": 126.8, "PBE0-D3(BJ)": 107.7, "r²SCAN-D4": 71.3, "LC-ωPBE-D3(BJ)": 145.8, "CCSD(T)": 124.8, "ωB97M-V in C-PCM": 129.5}, {"member": "Si(GeH₃)₂(OH)–H", "ωB97M-V": 118.0, "PBE0-D3(BJ)": 103.3, "r²SCAN-D4": 71.2, "LC-ωPBE-D3(BJ)": 138.2, "ωB97M-V in C-PCM": 116.3}, {"member": "Ge(SiH₃)₂(OH)–H", "ωB97M-V": 151.7, "LC-ωPBE-D3(BJ)": 173.7, "ωB97M-V in C-PCM": 155.0}, {"member": "Ge(GeH₃)₂(OH)–H", "ωB97M-V": 153.7, "PBE0-D3(BJ)": 119.5, "r²SCAN-D4": 78.8, "LC-ωPBE-D3(BJ)": 176.8, "ωB97M-V in C-PCM": 158.0}]}, {"quantity": "the free energy of the whole reaction with the neutral reagent, between separate molecules with no explicit water at 25 °C, in kJ/mol", "methods_and_checks": ["Each cluster is a free molecule, whose name gives the bond that breaks after a dash, or as atoms 1 and 2 of its SMILES, and one step's rate isn't a film's etch rate. The functionals' values are def2-TZVPD single points by PySCF 2.15.1, in SMD water unless another continuum is named, on B3LYP-D4's structures, which a learned potential proposed, and with B3LYP-D4's vibrations. Any CCSD(T) is Psi4 1.11's DLPNO, with MP2's correction to the basis limit and ωB97M-V's solvation. The separate reactants are the cluster alone, and the etchant with its waters, each at 1 mol/L but for water, which is pure.", "Against eight measured equilibria, ωB97M-V's net reactions are 28 kJ/mol (109%) too favourable for the four in which HF replaces a borate's OH, and 6 (47%) off on average for the rest."], "members": [{"member": "Si(SiH₃)₂(OH)–H", "ωB97M-V": -431.0, "PBE0-D3(BJ)": -423.0, "r²SCAN-D4": -425.9, "LC-ωPBE-D3(BJ)": -431.2, "CCSD(T)": -441.7, "ωB97M-V in C-PCM": -428.7}, {"member": "Si(GeH₃)₂(OH)–H", "ωB97M-V": -433.7, "PBE0-D3(BJ)": -425.4, "r²SCAN-D4": -428.4, "LC-ωPBE-D3(BJ)": -433.8, "CCSD(T)": -444.0, "ωB97M-V in C-PCM": -431.2}, {"member": "Ge(SiH₃)₂(OH)–H", "ωB97M-V": -372.8, "PBE0-D3(BJ)": -366.6, "r²SCAN-D4": -369.2, "LC-ωPBE-D3(BJ)": -372.8, "CCSD(T)": -382.7, "ωB97M-V in C-PCM": -368.2}, {"member": "Ge(GeH₃)₂(OH)–H", "ωB97M-V": -376.1, "PBE0-D3(BJ)": -369.9, "r²SCAN-D4": -372.4, "LC-ωPBE-D3(BJ)": -376.2, "CCSD(T)": -385.4, "ωB97M-V in C-PCM": -368.3}], "agreement": {"margin": 4.0, "all methods": {"on_each_member's_sign": {"agree": 4, "disagree": 0}, "on_each_pair's_order": {"agree": 4, "disagree": 0, "too_close_to_tell": 2}}, "PBE0-D3(BJ) against ωB97M-V": {"on_each_member's_sign": {"agree": 4, "disagree": 0}, "on_each_pair's_order": {"agree": 4, "disagree": 0, "too_close_to_tell": 2}, "mean_difference": 7.18, "mean_absolute_difference_as_percent_of_the_mean_size": 1.8, "mean_absolute_difference_in_changes_between_members_as_percent_of_their_mean_size": 3.4}, "r²SCAN-D4 against ωB97M-V": {"on_each_member's_sign": {"agree": 4, "disagree": 0}, "on_each_pair's_order": {"agree": 4, "disagree": 0, "too_close_to_tell": 2}, "mean_difference": 4.43, "mean_absolute_difference_as_percent_of_the_mean_size": 1.1, "mean_absolute_difference_in_changes_between_members_as_percent_of_their_mean_size": 2.7}, "LC-ωPBE-D3(BJ) against ωB97M-V": {"on_each_member's_sign": {"agree": 4, "disagree": 0}, "on_each_pair's_order": {"agree": 4, "disagree": 0, "too_close_to_tell": 2}, "mean_difference": -0.1, "mean_absolute_difference_as_percent_of_the_mean_size": 0.0, "mean_absolute_difference_in_changes_between_members_as_percent_of_their_mean_size": 0.3}, "CCSD(T) against ωB97M-V": {"on_each_member's_sign": {"agree": 4, "disagree": 0}, "on_each_pair's_order": {"agree": 4, "disagree": 0, "too_close_to_tell": 2}, "mean_difference": -10.0, "mean_absolute_difference_as_percent_of_the_mean_size": 2.5, "mean_absolute_difference_in_changes_between_members_as_percent_of_their_mean_size": 1.9}, "ωB97M-V in C-PCM against ωB97M-V": {"on_each_member's_sign": {"agree": 4, "disagree": 0}, "on_each_pair's_order": {"agree": 4, "disagree": 0, "too_close_to_tell": 2}, "mean_difference": 4.3, "mean_absolute_difference_as_percent_of_the_mean_size": 1.1, "mean_absolute_difference_in_changes_between_members_as_percent_of_their_mean_size": 7.8}}}]}